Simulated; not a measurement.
{"formula": "Rb2Pt3S4", "space_group": "Fmmm", "property": "relaxed structure and formation energy", "method": {"name": "r²SCAN+rVV10", "program": "our DFT code", "known_error": "On compounds with a large volume per atom in our tests, it missed measured formation enthalpies by 0.06 eV per atom and volumes by 1.7% on average. Its competing phases and elements may have used one too. Put on one zero, their energies agreed within 0.13 meV per atom in nine of ten, but about one magnetic run in fifty ended in another state."}, "notes": ["A learned potential took the relaxation's first steps, and DFT finished it. No distortion of lower symmetry was looked for, except any that an order of spins or orbitals brings, so the crystal may be unstable against one.", "The values with spin–orbit coupling rest on a further run, with no atom moved. All the others leave it out. In our tests on six compounds, our DFT code and VASP differed by 0.01 eV per atom on average in the coupling's effect on the formation energy.", "The hull is built from a list of measured and predicted phases of these elements, in the same method. Most of those were relaxed by a learned potential and then loosely by DFT, which in a few left the potential's cell as it was.", "In our tests the cohesive energies of 22 transition metals missed by 0.4 eV per atom on average, and a compound carries its elements' errors in proportion.", "A label such as Pt1 counts that element's sites, in the structure's order.", "The formation energy is relative to bcc Rb, fcc Pt and orthorhombic S₈.", "The gap in r²SCAN+rVV10 is typically 20 to 30% too narrow, by our tests."], "structure": {"cell": {"a": 6.344, "b": 10.894, "c": 12.715}, "sites": [["Rb", "8i", 0, 0, 0.3479], ["Pt", "4a", 0, 0, 0], ["Pt", "8e", 0.25, 0.25, 0], ["S", "16m", 0, 0.1671, 0.1172]], "relaxed_in": "r²SCAN+rVV10", "before_relaxation": {"source": "a measured one from the Crystallography Open Database", "space_group": "Fmmm", "cell": {"a": 6.39, "b": 10.84, "c": 13.3}, "sites": [["Rb", "8i", 0, 0, 0.343], ["Pt", "4a", 0, 0, 0], ["Pt", "8e", 0.25, 0.25, 0], ["S", "16m", 0, 0.17, 0.12]]}}, "values": {"formation_energy_eV_per_atom": -0.828, "energy_above_hull_meV_per_atom": 16, "cohesive_energy_eV_per_atom": 4.42, "band_gap_eV": 1.55, "gap_is_direct": false, "least_direct_gap_eV": 1.7, "density_g_per_cm3": 6.69, "volume_Å3_per_atom": 24.41, "magnetic_order": "none", "formation_energy_with_spin_orbit_eV_per_atom": -0.809, "band_gap_with_spin_orbit_eV": 1.53, "least_direct_gap_with_spin_orbit_eV": 1.69, "dimensions_of_bonding": 3, "is_polar": false, "nearest_neighbours_Å": {"Pt–S": 2.35, "Rb–S": 3.45}, "neighbours": {"Rb": "8 S (2 at 3.45, 2 at 3.65 and 4 at 3.68 Å) and 6 Pt (4 at 3.70 and 2 at 3.71 Å)", "Pt1": "4 S at 2.35 Å [PtS₄ square, angles 79 to 101°]", "Pt2": "4 S at 2.36 Å [PtS₄ square, angles 78 to 102°]", "S": "3 Pt (1 at 2.35 and 2 at 2.36 Å) and 4 Rb (1 at 3.45, 1 at 3.65 and 2 at 3.68 Å)"}, "shortest_distances_of_other_pairs_Å": {"Pt–Pt": 3.15, "Rb–Rb": 3.87}, "lowest_mixture_of_other_formulas": [{"formula": "Rb2PtS2", "space_group": "Immm", "share_of_atoms": 0.556, "formation_energy_eV_per_atom": -1.105, "structure_is_from": "the Materials Project"}, {"formula": "PtS", "space_group": "P4_2/mmc", "share_of_atoms": 0.444, "formation_energy_eV_per_atom": -0.518, "structure_is_from": "the Materials Project"}], "energy_above_that_mixture_meV_per_atom": 16}, "measured": ["Measured at an unlisted temperature: a = 6.390 Å, b = 10.840 Å and c = 13.300 Å (Günther and Bronger, Journal of the Less-Common Metals 31, 255, 1973; COD 1538252). The relaxed volume is 4.6% smaller. In the measured cell, the relaxed fractional coordinates put every atom within 0.07 Å of its measured place.", "Measured: volume 25.59 Å³/atom (diffraction)."], "notes_on_the_results": {"notes": ["Through its 4 S, each Pt shares edges with 4 Pt. That count leaves out Rb.", "Another structure of this formula, one built by analogy with a form of Rb₂Pd₃S₄, in space group Fddd, lies 1 meV per atom below the crystal, which counts as a tie, and has nearly the same volume.", "The relaxed crystal is itself among the listed phases, one from the Materials Project, and the Materials Project or the COD lists a sample in its space group.", "No moments survive from a start with parallel spins.", "The band gap is indirect, from the zone-boundary point k = (0, 1, 1) to a point near k = (0.42, 0, 1). The least direct gap lies at a point near k = (0, 0.86, 1). Here k is in the reciprocal axes of the conventional cell."]}, "run_times": {"relaxation_and_ground_state": ["Our DFT code, r²SCAN+rVV10 single point, 3 runs (9 atoms): from 5 s (32 k-points) to 11 s (180 k-points) on 4 vCPUs (AMD EPYC), summing to 26 s.", "Our DFT code, r²SCAN+rVV10 relaxation (9 atoms, 45 k-points, 6 steps): 12 s on 4 vCPUs (AMD EPYC).", "Our DFT code, r²SCAN+rVV10 single point with band energies, 3 runs (9 atoms, 45 k-points): from 7 s (bands at 15 k-points) to 13 s (bands at 60 k-points) on 4 vCPUs (AMD EPYC), summing to 28 s.", "Our DFT code, r²SCAN+rVV10+SOC single point with band energies (9 atoms, 32 k-points, bands at 11 k-points): 10 s on 16 vCPUs (AMD EPYC).", "Together these used 7.1 vCPU-minutes."]}}